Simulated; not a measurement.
{"formula": "Ba5TaN5", "space_group": "Pbcm", "property": "refractive index and optical absorption", "method": {"name": "r²SCAN by independent particles, moved to HSE06's gap, without excitons, local fields, phonons or spin–orbit coupling", "program": "dft", "known_error": "In our tests on 54 crystals with direct gaps over 1.2 eV, it missed the refractive index measured below the gap by 3% on average, while Abbe numbers were about a quarter too high, and absorption near the edge was often only half the measured."}, "notes": ["The onsets share the error of HSE06's gap. In our tests on 150 semiconductors to which it gave 1 to 4 eV, HSE06 missed the measured gap by 0.3 eV on average, and was up to about 1 eV too narrow in ionic ones.", "The remaining notes are on the crystal's structure and ground state.", "The gap in r²SCAN is typically 20 to 30% too narrow, by our tests."], "caution": "Some of these results are doubtful; see the notes after them.", "structure": {"cell": {"a": 6.751, "b": 18.859, "c": 7.675}, "sites": [["Ba", "4c", 0.0369, 0.25, 0], ["Ba", "4d", 0.1923, 0.0787, 0.25], ["Ba", "4d", 0.5073, 0.7338, 0.25], ["Ba", "8e", 0.2777, 0.5731, 0.0078], ["Ta", "4d", 0.2844, 0.4089, 0.25], ["N", "4d", 0.0217, 0.4549, 0.25], ["N", "4d", 0.1578, 0.6826, 0.25], ["N", "4d", 0.4803, 0.4849, 0.25], ["N", "8e", 0.3454, 0.149, 0.5423]], "relaxed_in": "r²SCAN", "starting_structure": "a guess, made by putting other elements into a known structure and scaling its cell"}, "values": {"refractive_index_at_long_wavelengths": 2.48, "electronic_permittivity": 6.13, "refractive_index_at_589_nm": 2.72, "refractive_index_at_589_nm_by_polarisation": {"along a": 2.72, "along b": 2.74, "along c": 2.71}, "birefringence_at_long_wavelengths": 0.017, "birefringence_at_589_nm": 0.03, "abbe_number": null, "onset_of_direct_absorption_at_1_per_μm_eV": 2.43, "onset_above_band_gap_eV": 0.52, "onset_of_direct_absorption_at_10_per_μm_eV": 2.87, "direct_absorption_at_589_nm_per_μm": 0.011, "efficiency_of_an_ideal_solar_cell_0.5_μm_thick_by_direct_absorption_percent": 11.0}, "ground_state": {"method": "r²SCAN", "program": "dft", "energy_above_hull_meV_per_atom": 0, "magnetic_order": "none"}, "notes_on_the_results": {"notes": ["Every transition is moved up by 0.55 eV, which makes the least direct gap 2.07 eV, as in HSE06. The band gap in HSE06 is 1.91 eV, and without phonons nothing is absorbed between the two.", "The transition across r²SCAN's least direct gap, at Γ, is forbidden or nearly so: its Kane energy 2|p|²/m is under 0.01 eV. The first transition at that point whose mean Kane energy is 1 eV or more lies 1.19 eV higher.", "Direct absorption that is under 1 per μm, but can still matter in a thick piece, begins at the least direct gap of 2.07 eV.", "The polarisations' onsets lie close together: their spread, from where one reaches 1 per μm to where all do, is 0.08 eV.", "Up to 9 eV, the mean ε₂, smoothed by 0.1 eV, has peaks of 5.9 at 3.9 eV, 6.5 at 5.1 eV and 6.1 at 6.0 eV.", "Light of 589 nm lies above the direct gap, so the index there is the real part of a complex one, which we haven't tested and which can change fast with the wavelength. The mean index rises by 0.3206 from 656 to 486 nm, for an Abbe number of 5.4, which doesn't count, since the crystal absorbs at or near those wavelengths.", "Sunlight (AM1.5G) offers 16.7 mA/cm² above the band gap of 1.91 eV, of which a film 500 nm thick on a mirror, with no reflection at its front, absorbs 7.5 by direct transitions. With only the radiative loss of a perfect absorber with that gap, a film's efficiency would be 11.0%."]}, "run_times": {"this_property": ["HSE06 single point with band energies (44 atoms, 8 k-points, bands at 4 k-points): 55 s on 32 vCPUs (Intel Xeon).", "r²SCAN single point with independent-particle optics (44 atoms, 18 k-points, 478 bands, k·p interpolation between the k-points): 2.4 min on 16 vCPUs (Intel Xeon).", "r²SCAN single point with independent-particle optics (44 atoms, 18 k-points, 1 k-point for the optics, 192 empty bands): 69 s on 16 vCPUs (Intel Xeon).", "Together these used 87 vCPU-minutes."]}}